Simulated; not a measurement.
{"formula": "K2Mo4O13", "space_group": "P-1", "property": "electric field gradients and quadrupole couplings", "method": {"name": "r²SCAN", "program": "dft", "known_error": "In our tests on 74 crystals, 83 quadrupole couplings of various elements lay typically 10% from the measured ones, and within 25% four times in five, though small ones can be far off."}, "notes": ["The gradients are for atoms at rest. Vzz is the tensor's principal value of largest size. A coupling is the size of eQVzz/h, for the isotope's tabulated quadrupole moment Q (Stone, IAEA, INDC(NDS)-0833, 2021). A site's number counts its element's sites in the structure's order.", "The remaining notes are on the crystal's structure and ground state.", "A real form can lie above another if it is made at high pressure or temperature. DFT can also misrank two forms, as r²SCAN puts rutile above anatase, and hcp Co above bcc.", "In a wide-gap oxide of Ti, V, Nb, Ta, Mo or W, the gap in r²SCAN is typically 0 to 15% below the measured edge of absorption, by our tests."], "caution": "Some of these results are doubtful; see the notes after them.", "values": {"sites": {"K1": {"Vzz_1e21_V_per_m2": 1.78, "asymmetry": 0.71, "Vzz_axis": "at 81° to its shortest bond (to O)", "isotope": "39K", "quadrupole_coupling_size_MHz": 2.59, "highest_NQR_line_MHz": 1.4}, "K2": {"Vzz_1e21_V_per_m2": -0.94, "asymmetry": 0.75, "Vzz_axis": "at 43° to its shortest bond (to O)", "isotope": "39K", "quadrupole_coupling_size_MHz": 1.37, "highest_NQR_line_MHz": 0.745}, "Mo1": {"Vzz_1e21_V_per_m2": 6.7, "asymmetry": 0.59, "isotope": "95Mo", "quadrupole_coupling_size_MHz": 3.56, "highest_NQR_line_MHz": 1.01}, "Mo2": {"Vzz_1e21_V_per_m2": -6.85, "asymmetry": 0.95, "isotope": "95Mo", "quadrupole_coupling_size_MHz": 3.64, "highest_NQR_line_MHz": 0.971}, "Mo3": {"Vzz_1e21_V_per_m2": 9.7, "asymmetry": 0.47, "isotope": "95Mo", "quadrupole_coupling_size_MHz": 5.16, "highest_NQR_line_MHz": 1.49}, "Mo4": {"Vzz_1e21_V_per_m2": -6.18, "asymmetry": 0.48, "isotope": "95Mo", "quadrupole_coupling_size_MHz": 3.29, "highest_NQR_line_MHz": 0.947}, "O1": {"Vzz_1e21_V_per_m2": 3.68, "asymmetry": 0.12, "isotope": "17O", "quadrupole_coupling_size_MHz": 2.28, "highest_NQR_line_MHz": 0.681}, "O2": {"Vzz_1e21_V_per_m2": 3.12, "asymmetry": 0.16, "isotope": "17O", "quadrupole_coupling_size_MHz": 1.93, "highest_NQR_line_MHz": 0.577}, "O3": {"Vzz_1e21_V_per_m2": 3.88, "asymmetry": 0.54, "isotope": "17O", "quadrupole_coupling_size_MHz": 2.4, "highest_NQR_line_MHz": 0.686}, "O4": {"Vzz_1e21_V_per_m2": 4.65, "asymmetry": 0.18, "isotope": "17O", "quadrupole_coupling_size_MHz": 2.88, "highest_NQR_line_MHz": 0.858}, "O5": {"Vzz_1e21_V_per_m2": 3.13, "asymmetry": 0.35, "isotope": "17O", "quadrupole_coupling_size_MHz": 1.94, "highest_NQR_line_MHz": 0.568}, "O6": {"Vzz_1e21_V_per_m2": -4.3, "asymmetry": 0.67, "isotope": "17O", "quadrupole_coupling_size_MHz": 2.66, "highest_NQR_line_MHz": 0.743}, "O7": {"Vzz_1e21_V_per_m2": 2.4, "asymmetry": 0.24, "isotope": "17O", "quadrupole_coupling_size_MHz": 1.49, "highest_NQR_line_MHz": 0.441}, "O8": {"Vzz_1e21_V_per_m2": 5.34, "asymmetry": 0.34, "isotope": "17O", "quadrupole_coupling_size_MHz": 3.31, "highest_NQR_line_MHz": 0.97}, "O9": {"Vzz_1e21_V_per_m2": 2.97, "asymmetry": 0.09, "isotope": "17O", "quadrupole_coupling_size_MHz": 1.84, "highest_NQR_line_MHz": 0.55}, "O10": {"Vzz_1e21_V_per_m2": 3.51, "asymmetry": 0.12, "isotope": "17O", "quadrupole_coupling_size_MHz": 2.18, "highest_NQR_line_MHz": 0.651}, "O11": {"Vzz_1e21_V_per_m2": 6.12, "asymmetry": 0.51, "isotope": "17O", "quadrupole_coupling_size_MHz": 3.79, "highest_NQR_line_MHz": 1.09}, "O12": {"Vzz_1e21_V_per_m2": 4.67, "asymmetry": 0.38, "isotope": "17O", "quadrupole_coupling_size_MHz": 2.89, "highest_NQR_line_MHz": 0.844}, "O13": {"Vzz_1e21_V_per_m2": -4.77, "asymmetry": 0.8, "isotope": "17O", "quadrupole_coupling_size_MHz": 2.95, "highest_NQR_line_MHz": 0.807}}}, "structure": {"cell": {"a": 8.047, "b": 8.357, "c": 10.098, "alpha": 107.21, "beta": 103.46, "gamma": 109.44}, "sites": [["K", "2i", 0.1902, 0.2394, 0.3116], ["K", "2i", 0.2438, 0.7845, 0.4326], ["Mo", "2i", 0.2761, 0.6058, 0.727], ["Mo", "2i", 0.2733, 0.2008, 0.707], ["Mo", "2i", 0.3125, 0.5048, 0.0501], ["Mo", "2i", 0.3281, 0.9084, 0.0614], ["O", "2i", 0.0875, 0.6445, 0.6546], ["O", "2i", 0.0965, 0.9833, 0.6436], ["O", "2i", 0.1405, 0.3463, 0.6622], ["O", "2i", 0.1536, 0.941, 0.9589], ["O", "2i", 0.1803, 0.2837, 0.9075], ["O", "2i", 0.2122, 0.6355, 0.9439], ["O", "2i", 0.2153, 0.511, 0.1836], ["O", "2i", 0.2957, 0.9435, 0.2279], ["O", "2i", 0.3677, 0.1869, 0.5692], ["O", "2i", 0.3972, 0.6178, 0.6083], ["O", "2i", 0.4507, 0.8631, 0.8811], ["O", "2i", 0.4641, 0.515, 0.8643], ["O", "2i", 0.4754, 0.2143, 0.8546]], "relaxed_in": "r²SCAN", "starting_structure": "a measured one from the Crystallography Open Database"}, "ground_state": {"method": "r²SCAN", "program": "dft", "energy_above_hull_meV_per_atom": 15, "magnetic_order": "none"}, "notes_on_the_results": {"notes": ["Where the asymmetry is near 1, Vzz's sign and axis say little.", "The remaining notes are on the crystal's structure and ground state.", "The crystal lies 15 meV per atom above another structure of this formula, one from the Materials Project in space group Pbca."]}, "run_times": {"this_property": ["r²SCAN single point with electric field gradients (38 atoms, 80 k-points): 38 s on 16 vCPUs (AMD EPYC)."]}}